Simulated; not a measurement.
{"formula": "Hf3NbMn8", "space_group": "P3m1", "property": "relaxed structure and formation energy", "method": {"name": "r²SCAN", "program": "dft", "known_error": "On magnetic metals in our tests, it missed measured formation enthalpies by 0.08 eV per atom and volumes by 2% on average. Its competing phases and elements may have used any of our builds. Put on one zero, their energies agreed within 0.13 meV per atom in nine of ten, but about one magnetic run in fifty ended in another state."}, "notes": ["A learned potential took the relaxation's first steps, and DFT finished it. No distortion of lower symmetry was looked for, except any that an order of spins or orbitals brings, so the crystal may be unstable against one.", "The values with spin–orbit coupling rest on a further run, with no atom moved and the spins started along c. All the others leave it out.", "The hull is built from a list of measured and predicted phases of these elements, in the same method. Most of those were relaxed by a learned potential and then loosely by DFT, which in a few left the potential's cell as it was.", "In our tests the cohesive energies of 22 transition metals missed by 0.4 eV per atom on average, and a compound carries its elements' errors in proportion.", "The states at the Fermi level are averaged over about 0.1 eV.", "A label such as Hf1 counts that element's sites, in the structure's order.", "The formation energy is relative to hcp Hf, bcc Nb and antiferromagnetic δ-Mn (lower in r²SCAN than its usual form).", "A non-collinear magnetic order, of which none was calculated, may be lower.", "r²SCAN can give a metal moments that are too large, or that the real one lacks, and can choose the wrong order.", "r²SCAN's large moments on Mn made several metals' volumes over 5% too large in our tests."], "caution": "Some of these results are doubtful; see the notes after them.", "structure": {"cell": {"a": 5.132, "c": 8.211}, "sites": [["Hf", "1a", 0, 0, 0], ["Hf", "1a", 0, 0, 0.367], ["Hf", "1b", "1/3", "2/3", 0.5059], ["Nb", "1b", "1/3", "2/3", 0.865], ["Mn", "1c", "2/3", "1/3", 0.4355], ["Mn", "1c", "2/3", "1/3", 0.9346], ["Mn", "3d", 0.4954, 0.5046, 0.1831], ["Mn", "3d", 0.8373, 0.1627, 0.6867]], "relaxed_in": "r²SCAN", "before_relaxation": {"source": "a calculated one, made by putting other elements into a structure from the Materials Project or the Crystallography Open Database and relaxing it with the learned potential PET-OMat", "space_group": "P3m1", "cell": {"a": 4.873, "c": 8.063}, "sites": [["Hf", "1a", 0, 0, 0], ["Hf", "1a", 0, 0, 0.3746], ["Hf", "1b", "1/3", "2/3", 0.5045], ["Nb", "1b", "1/3", "2/3", 0.8751], ["Mn", "1c", "2/3", "1/3", 0.44], ["Mn", "1c", "2/3", "1/3", 0.9385], ["Mn", "3d", 0.4954, 0.5046, 0.1866], ["Mn", "3d", 0.8378, 0.1622, 0.6912]]}}, "values": {"formation_energy_eV_per_atom": -0.158, "energy_above_hull_meV_per_atom": 0, "cohesive_energy_eV_per_atom": 4.44, "band_gap_eV": 0.0, "states_at_fermi_level_per_eV_per_atom": 0.52, "unenhanced_sommerfeld_coefficient_mJ_per_K2_per_mol_of_atoms": 1.22, "density_g_per_cm3": 9.47, "volume_Å3_per_atom": 15.61, "magnetic_order": "antiferromagnetic", "kind_of_order_is_decided_in_this_method": true, "net_moment_μB_per_formula_unit": 0.0, "formation_energy_with_spin_orbit_eV_per_atom": -0.162, "band_gap_with_spin_orbit_eV": 0.0, "states_at_fermi_level_with_spin_orbit_per_eV_per_atom": 0.53, "dimensions_of_bonding": 3, "is_polar": true, "nearest_neighbours_Å": {"Mn–Mn": 2.5, "Hf–Mn": 2.95, "Hf–Nb": 2.95}, "neighbours": {"Hf1": "12 Mn (3 at 2.95, 6 at 2.97 and 3 at 3.01 Å), 1 Hf at 3.01 Å and 3 Nb at 3.16 Å", "Hf2": "12 Mn (6 at 2.98, 3 at 3.00 and 3 at 3.02 Å) and 4 Hf (1 at 3.01 and 3 at 3.17 Å)", "Hf3": "1 Nb at 2.95 Å, 12 Mn (6 at 2.97 and 6 at 3.02 Å) and 3 Hf at 3.17 Å", "Nb": "4 Hf (1 at 2.95 and 3 at 3.16 Å) and 12 Mn (6 at 2.95, 3 at 2.98 and 3 at 3.02 Å)", "Mn1": "6 Mn (3 at 2.56 and 3 at 2.57 Å) and 6 Hf at 3.02 Å [icosahedron]", "Mn2": "6 Mn (3 at 2.54 and 3 at 2.55 Å), 3 Hf at 3.01 Å and 3 Nb at 3.02 Å [icosahedron]", "Mn3": "6 Mn at 2.50 to 2.64 Å, 5 Hf (2 at 2.97, 2 at 2.98 and 1 at 3.02 Å) and 1 Nb at 2.98 Å [icosahedron]", "Mn4": "6 Mn at 2.50 to 2.63 Å, 4 Hf (1 at 2.95, 2 at 2.97 and 1 at 3.00 Å) and 2 Nb at 2.95 Å [icosahedron]"}, "lowest_mixture_of_other_formulas": [{"formula": "HfMn2", "space_group": "P6_3/mmc", "share_of_atoms": 0.667, "formation_energy_eV_per_atom": -0.192, "structure_is_from": "the Materials Project"}, {"formula": "HfNb3Mn8", "space_group": "Cm", "share_of_atoms": 0.333, "formation_energy_eV_per_atom": -0.088, "structure_is_from": "Alexandria"}], "energy_above_that_mixture_meV_per_atom": -1}, "notes_on_the_results": {"notes": ["Another structure of this formula, one from Alexandria in space group R3m, lies 45 meV per atom above the crystal.", "In its magnetic order, a distortion strains the crystal by up to 1.2% and shifts atoms by up to 0.09 Å, which is averaged out in the structure that is given."]}, "run_times": {"relaxation_and_ground_state": ["The learned potential PET-OMat, first guess at the structure, which DFT may not use (12 atoms): 9 s on 4 vCPUs (AMD EPYC).", "r²SCAN single point, 2 runs (12 atoms, spin-polarised): 78 s (75 k-points) and 87 s (288 k-points, light settings) on 4 vCPUs.", "r²SCAN single point (24 atoms, 144 k-points, spin-polarised, light settings): 8.2 min on one H100 GPU.", "r²SCAN relaxation, with its SCF unconverged (12 atoms, 288 k-points, spin-polarised, 2 steps): 14 min on 4 vCPUs (Intel Xeon 6975P-C).", "r²SCAN relaxation (12 atoms, 288 k-points, spin-polarised, 11 steps): 22 min on 16 vCPUs (AMD EPYC).", "r²SCAN relaxation (12 atoms, 243 k-points, spin-polarised, 3 steps): 81 s on 4 vCPUs (Intel Xeon 6975P-C).", "r²SCAN relaxation, 3 runs (spin-polarised): from 60 s (12 atoms, 243 k-points, 7 steps) to 1.8 min (24 atoms, 108 k-points, 7 steps) on 16 vCPUs (AMD EPYC), summing to 3.9 min.", "r²SCAN relaxation (12 atoms, 243 k-points, spin-polarised, 7 steps): 8 s on one H100 GPU.", "r²SCAN single point, 20 runs (spin-polarised, light settings): from 31 s to 2.4 min (both of those: 12 atoms, 288 k-points) on 4 vCPUs, summing to 23 min.", "r²SCAN single point, 27 runs (spin-polarised): from 17 s to 49 s (both of those: 12 atoms, 288 k-points, light settings) on 16 vCPUs, summing to 15 min.", "r²SCAN single point, 4 runs (spin-polarised): from 4 s (12 atoms, 288 k-points, light settings) to 6 s (24 atoms, 224 k-points) on one H100 GPU, summing to 19 s.", "r²SCAN single point, with its SCF unconverged (24 atoms, 144 k-points, spin-polarised, light settings): 6.5 min on 16 vCPUs (AMD EPYC).", "r²SCAN single point with band energies (24 atoms, 224 k-points, bands at 191 k-points, spin-polarised): 3.5 min on 16 vCPUs (AMD EPYC).", "r²SCAN single point with density of states (24 atoms, 54 k-points, 432-point k-mesh for the density of states, spin-polarised): 79 s on 16 vCPUs (AMD EPYC).", "r²SCAN+SOC single point with density of states (24 atoms, 54 k-points, 432-point k-mesh for the density of states): 66 s on one H100 GPU.", "Together these used 17 vCPU-hours and 9.8 min of an H100."]}}